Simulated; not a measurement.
{"formula": "PtZnGa", "space_group": "P4/nmm", "property": "relaxed structure and formation energy", "method": {"name": "r²SCAN", "program": "our DFT code", "known_error": "On alloys and other crystals with few anions or none in our tests, it missed measured formation enthalpies by 0.05 eV per atom and volumes by 1.5% on average. Its competing phases and elements may have used any of our builds. Put on one zero, their energies agreed within 0.13 meV per atom in nine of ten, but about one magnetic run in fifty ended in another state."}, "notes": ["A learned potential took the relaxation's first steps, and DFT finished it. No distortion of lower symmetry was looked for, except any that an order of spins or orbitals brings, so the crystal may be unstable against one.", "The values with spin–orbit coupling rest on a further run, with no atom moved. All the others leave it out. In our tests on six compounds, our DFT code and VASP differed by 0.01 eV per atom on average in the coupling's effect on the formation energy.", "The hull is built from a list of measured and predicted phases of these elements, in the same method. Most of those were relaxed by a learned potential and then loosely by DFT, which in a few left the potential's cell as it was.", "In our tests the cohesive energies of 22 transition metals missed by 0.4 eV per atom on average, and a compound carries its elements' errors in proportion.", "The states at the Fermi level are averaged over about 0.1 eV.", "The formation energy is relative to fcc Pt, hcp Zn and α-Ga."], "structure": {"origin_choice": 2, "cell": {"a": 4.192, "c": 5.899}, "sites": [["Pt", "2c", 0.25, 0.25, 0.2602], ["Zn", "2a", 0.75, 0.25, 0], ["Ga", "2b", 0.75, 0.25, 0.5]], "relaxed_in": "r²SCAN", "before_relaxation": {"source": "a calculated one from the Alexandria database", "space_group": "P4/nmm", "origin_choice": 2, "cell": {"a": 4.238, "c": 5.99}, "sites": [["Pt", "2c", 0.25, 0.25, 0.2602], ["Zn", "2a", 0.75, 0.25, 0], ["Ga", "2b", 0.75, 0.25, 0.5]]}}, "values": {"formation_energy_eV_per_atom": -0.528, "energy_above_hull_meV_per_atom": 44, "cohesive_energy_eV_per_atom": 3.86, "band_gap_eV": 0.0, "states_at_fermi_level_per_eV_per_atom": 0.37, "unenhanced_sommerfeld_coefficient_mJ_per_K2_per_mol_of_atoms": 0.88, "density_g_per_cm3": 10.58, "volume_Å3_per_atom": 17.28, "magnetic_order": "none", "formation_energy_with_spin_orbit_eV_per_atom": -0.508, "band_gap_with_spin_orbit_eV": 0.0, "states_at_fermi_level_with_spin_orbit_per_eV_per_atom": 0.38, "dimensions_of_bonding": 3, "is_polar": false, "nearest_neighbours_Å": {"Pt–Ga": 2.53, "Pt–Zn": 2.6}, "neighbours": {"Pt": "4 Ga at 2.53 Å and 4 Zn at 2.60 Å", "Zn": "4 Pt at 2.60 Å, 2 Ga at 2.95 Å and 4 Zn at 2.96 Å", "Ga": "4 Pt at 2.53 Å, 2 Zn at 2.95 Å and 4 Ga at 2.96 Å"}, "lowest_mixture_of_other_formulas": [{"formula": "PtGa2", "space_group": "Fm-3m", "share_of_atoms": 0.5, "formation_energy_eV_per_atom": -0.63, "structure_is_from": "the Materials Project"}, {"formula": "PtZn2", "space_group": "Cmcm", "share_of_atoms": 0.5, "formation_energy_eV_per_atom": -0.512, "structure_is_from": "Alexandria"}], "energy_above_that_mixture_meV_per_atom": 44}, "notes_on_the_results": {"notes": ["Another structure of this formula, one from Alexandria in space group P4_2/mmc, lies 9 meV per atom below the crystal. That structure has a formation energy of −0.536 eV per atom and 17.3 Å³ per atom, and is listed with 6 atoms in its primitive cell. On its own mesh of k-points, that structure's gap is zero in r²SCAN.", "No lower state came from starting with parallel spins."]}, "run_times": {"relaxation_and_ground_state": ["The learned potential PET-MAD, first guess at the structure, which DFT may not use (6 atoms): 11 s on 4 vCPUs (Intel Xeon).", "Our DFT code, r²SCAN single point, 5 runs (6 atoms): from 4 s (294 k-points, light settings) to 14 s (810 k-points) on 4 vCPUs, summing to 37 s.", "Our DFT code, r²SCAN relaxation (6 atoms, 392 k-points, 10 steps): 19 s on 4 vCPUs (Intel Xeon).", "Our DFT code, r²SCAN relaxation (6 atoms, 810 k-points, 7 steps): 11 s on 16 vCPUs (AMD EPYC).", "Our DFT code, r²SCAN single point with band energies (6 atoms, 490 k-points, bands at 207 k-points): 17 s on 4 vCPUs (Intel Xeon).", "Our DFT code, r²SCAN single point with density of states (6 atoms, 245 k-points, 1,960-point k-mesh for the density of states): 11 s on 4 vCPUs (Intel Xeon).", "Our DFT code, r²SCAN+SOC single point with density of states (6 atoms, 245 k-points, 1,960-point k-mesh for the density of states): 22 s on 16 vCPUs (AMD EPYC).", "Together these used 15 vCPU-minutes."]}}